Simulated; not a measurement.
{"formula": "CuGaCrO4", "space_group": "P4_122", "property": "Bader charges", "method": {"name": "r²SCAN+U (U = 3 eV on Cu and 1 eV on Cr), with Bader's analysis of the density", "program": "our DFT code", "known_error": "In our tests on over 100 crystals, our DFT code's and VASP's mean charges of an element differed by 0.01 e in the median, and by about 0.3 e at most, in perchlorates, where our DFT code's match a calculation with all the electrons."}, "notes": ["A Bader charge is not an oxidation state: in a salt it's usually smaller, and in an alloy it also counts how the atoms share the space.", "Our own script averages the atoms' charges, and gives any maximum of the density on a bond between two like atoms of a non-metal or metalloid to those atoms.", "The remaining notes are on the crystal's structure and ground state.", "In our tests on ten oxides and oxychlorides of divalent Cu, the gap in r²SCAN with a U missed measured ones by 0.4 eV on average, and was from 1.0 too narrow to 0.4 too wide.", "r²SCAN+U can choose the wrong magnetic order, or give one to a crystal that really has none."], "structure": {"cell": {"a": 6.044, "c": 7.822}, "sites": [["Cu", "4c", 0.2519, 0.2519, 0.375], ["Ga", "4a", 0, 0.2493, 0], ["Cr", "4b", 0.5, 0.2503, 0], ["O", "8d", 0.0348, 0.2503, 0.7489], ["O", "8d", 0.2509, 0.465, 0.0017]], "relaxed_in": "r²SCAN+U (U = 3 eV on Cu and 1 eV on Cr)", "starting_structure": "a calculated one from the Open Quantum Materials Database"}, "values": {"mean_charges_e": {"Cu": 1.21, "Ga": 1.98, "Cr": 1.87, "O": -1.27}, "mean_basin_volumes_Å3": {"Cu": 10.8, "Ga": 6.9, "Cr": 7.5, "O": 11.5}}, "ground_state": {"method": "r²SCAN+U", "program": "our DFT code", "energy_above_hull_meV_per_atom": 30, "magnetic_order": "ferrimagnetic"}, "run_times": {"this_property": ["Our DFT code, r²SCAN+U single point with Bader charges (28 atoms, 144 k-points, spin-polarised): 71 s on 16 vCPUs (AMD EPYC)."]}}